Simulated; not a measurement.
{"formula": "DyIr2B2", "space_group": "Fddd", "property": "Mössbauer parameters", "of": {"nucleus": "193Ir"}, "method": {"name": "r²SCAN", "program": "our DFT code", "known_error": "These runs use's own PAW data, which differ from the ground state's."}, "notes": ["Spin–orbit coupling is left out, which can move the gradients at and beside Ir. In our tests it moved some heavy elements' by next to nothing, and Bi's in Bi₂Se₃ by over half.", "The remaining notes are on the crystal's structure and ground state.", "Dy is calculated as trivalent, with its 4f electrons held in the core, so their moment and levels are left out. Its PAW file is pslibrary's, regenerated with an added f projector that was set by agreement with VASP.", "The ground state's values with spin–orbit coupling are our DFT code's without it, plus the changes that VASP finds in r²SCAN, since our DFT code can't add it with our PAW files that hold 4f electrons in the core."], "values": {"sites": {"Ir": {"isomer_shift_mm_per_s": 1.03, "quadrupole_splitting_mm_per_s": 3.85, "Vzz_1e21_V_per_m2": 25.0, "asymmetry": 0.04, "Vzz_axis": "at 66° to its shortest bond (to B)"}}}, "structure": {"origin_choice": 2, "cell": {"a": 5.759, "b": 9.271, "c": 10.866}, "sites": [["Dy", "8a", 0.125, 0.125, 0.125], ["Ir", "16g", 0.125, 0.125, 0.4978], ["B", "16f", 0.125, 0.4445, 0.125]], "relaxed_in": "r²SCAN", "starting_structure": "a calculated one from the Materials Project"}, "ground_state": {"method": "r²SCAN", "program": "our DFT code", "energy_above_hull_meV_per_atom": 0, "magnetic_order_without_4f_moments": "none"}, "notes_on_the_results": {"notes": ["The parameters are for atoms at rest. Velocities are for the γ ray of 73 keV. The splitting has the sign of eQVzz, for the ground level's tabulated quadrupole moment Q of +751 mb (Stone, IAEA, INDC(NDS)-0833, 2021).", "By Löwdin's projections in our DFT code, Ir's d orbitals hold 7.85 electrons, and dxy + dx²−y² − (dxz + dyz)/2 − dz² is −0.29, with z along the axis of Vzz. These counts move charge from anions to cations, so they compare only between sites with like neighbours, and to about 0.03 electron. A positive imbalance makes Vzz more positive, but uneven p orbitals, which aren't counted, often outweigh it.", "The isomer shift is against Ir metal, from the density at the nucleus by a straight line that is fitted to the measured shifts of 7 sites. So few sites make the known error itself unsure, and five of them are complex ions, which we calculated in salts of our own choice. Any hyperfine field from the 4f moments of Dy is left out."]}, "run_times": {"this_property": ["Our DFT code, r²SCAN single point with electric field gradients (10 atoms, 2,880 k-points): 1.7 min on 4 vCPUs (Intel Xeon).", "Our DFT code, r²SCAN single point with electric field gradients on a coarser k-mesh as a check (10 atoms, 1,372 k-points): 67 s on 4 vCPUs (Intel Xeon).", "Our DFT code, r²SCAN single point (10 atoms, 9×9×9 k-mesh): 28 s on 4 vCPUs (AMD EPYC).", "Together these used 13 vCPU-minutes."]}}